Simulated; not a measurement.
{"formula": "Pu2I5", "space_group": "C2/c", "property": "magnetic ground state among collinear orders", "method": {"name": "r²SCAN+U (U = 1 eV on Pu)", "program": "dft", "known_error": "Our tests don't give its error for the magnetic order of a compound of Np or Pu, and it can choose the wrong order, or give one to a crystal that really has none."}, "notes": ["The moments are spins alone, and a site's is that within a sphere whose radius is about 0.4 of its atom's shortest bond.", "A label such as I1 counts that element's sites, in the structure's order.", "The values with spin–orbit coupling rest on a further run, with no atom moved and the spins started along c. All the others leave it out. A small change in an actinide's spin doesn't show that the coupling matters little.", "The polarisation is averaged over about 0.1 eV.", "In our tests, r²SCAN+U put plutonium's dihalides, Pu₂Cl₅ and Pu₂Br₅ 40 to 110 meV per atom below mixtures of the metal and the trihalide. That is doubtful, since a study of the phase diagram of Pu and PuCl₃ found no lower chloride (Los Alamos report LADC-5728).", "The moments on plutonium are the spins alone, without the orbital moment, which opposes the spin and is usually as large or larger. The real moments on plutonium, and their order, may be quite different, and in many such metals they vanish. With five 5f electrons plutonium's real moment is about 1 μB at most, and with six it is zero, so a larger spin here doesn't mean a larger real moment."], "caution": "Some of these results are doubtful; see the notes after them.", "structure": {"cell": {"a": 17.668, "b": 7.477, "c": 8.297, "beta": 96.93}, "sites": [["Pu", "8f", 0.1139, 0.2226, 0.0853], ["I", "4e", 0, 0.9311, 0.25], ["I", "8f", 0.0886, 0.3854, 0.4284], ["I", "8f", 0.2176, 0.0879, 0.8142]], "relaxed_in": "r²SCAN+U (U = 1 eV on Pu)", "starting_structure": "a calculated one from the Alexandria database"}, "values": {"magnetic_order": "ferromagnetic", "kind_of_order_is_decided_in_this_method": false, "net_moment_μB_per_formula_unit": 11.0, "magnetisation_T": 0.47, "site_moments_μB": {"Pu": 5.33, "I1": -0.05, "I2": -0.04, "I3": -0.05}, "spin_polarisation_at_fermi_level_percent": 100, "whole_band_gap_of_the_insulating_spin_eV": 3.83, "with_spin_orbit": {"sizes_of_spin_moments_μB": {"Pu": 5.17}, "net_spin_moment_μB_per_formula_unit": 10.73}, "without_it_on_the_same_k_points": {"sizes_of_spin_moments_μB": {"Pu": 5.33}, "net_spin_moment_μB_per_formula_unit": 11.0}, "list_of_orders": [{"order": "parallel spins", "energy_meV_per_magnetic_atom": 0}, {"order": "spins opposed in all of the Pu–Pu pairs at 5.13 Å, none at 5.19 Å, all at 5.28 Å, none at 5.87 Å, none at 6.43 Å and all at 6.46 Å", "energy_meV_per_magnetic_atom": 3.9}, {"order": "spins opposed in all of the Pu–Pu pairs at 5.13 Å, none at 5.19 Å, none at 5.28 Å, all at 5.87 Å, all at 6.43 Å and all at 6.46 Å", "energy_meV_per_magnetic_atom": 8.4}, {"order": "spins opposed in none of the Pu–Pu pairs at 5.13 Å, none at 5.19 Å, all at 5.28 Å, all at 5.87 Å, all at 6.43 Å and none at 6.46 Å", "energy_meV_per_magnetic_atom": 8.4}]}, "ground_state": {"method": "r²SCAN+U", "program": "dft", "energy_above_hull_meV_per_atom": 29}, "notes_on_the_results": {"notes": ["By their coarse meshes of k-points, the list's energies can be several meV off.", "The crystal lies 29 meV per atom above another structure of this formula, one built by analogy with a form of Pr₂I₅, in space group P2_1/m.", "The magnetic order is undecided, since the lowest states are too close to rank with confidence. One of them has opposed spins and no net moment, and the values are for another. The pairs that I bridges at over 140° are Pu–I–Pu at 6.43 Å (147°) and 6.46 Å (141°).", "This is the lowest state found from 12 collinear starts. The list's distances and energies, per Pu, are from rougher runs with fewer k-points, on the structure relaxed from parallel spins. With the full k-points, and relaxed only where that promised a gain, the best other state lies 3.9 meV per Pu higher. The list leaves out further states, from +10.3 up.", "The electrons with a U may settle in several states, and this is the lowest that a search found in this cell.", "It is a half-metal, with its gap in the minority spin.", "The crystal comes out as a metal with its U, which suits insulators: a U favours moments, and an order of charges or orbitals that would open a gap can be missed."]}}